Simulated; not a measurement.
{"formula": "Mn3C", "space_group": "Pnma", "property": "shifts of the vibrations at Γ with pressure", "method": {"name": "harmonic modes at Γ, from force constants by displacements in r²SCAN, in cells with 2% less and more volume, with the shape and atoms relaxed, in the same magnetic order", "program": "The DFT code, with our own scripts for the modes and their slopes", "known_error": "In our only test on a metal, Sb, the slope was nearly twice the measured one, while in 14 insulators without moments, half of 62 measured slopes, all under 10 cm⁻¹ per GPa, were met within 0.4."}, "notes": ["A Grüneisen parameter is −d ln ν/d ln V, and a slope is that times the frequency over the bulk modulus, both at zero pressure and 0 K.", "In our tests, two codes' Grüneisen parameters differed by up to 0.15 for lines above 170 cm⁻¹, and mostly by up to 0.4 for those from 90 to 150, and none under 90 was compared. For a line near 90 cm⁻¹ that pressure softens fast, they were −5.9 and −4.4.", "In our tests on 20 non-magnetic metals in r²SCAN, 1.5 times the k-points along each axis changed the highest line's Grüneisen parameter by 3% or less in 18, and by 10 and 14% in the other two.", "The k-points can move a metal's low modes far: in our tests a denser mesh raised one by half in one metal, and made a large imaginary one real in another.", "The remaining notes are on the crystal's structure and ground state.", "A real form can lie above another if it is made at high pressure or temperature. DFT can also misrank two forms, as r²SCAN puts rutile above anatase, and hcp Co above bcc.", "r²SCAN can give a metal moments that are too large, or that the real one lacks, and can choose the wrong order."], "caution": "Some of these results are doubtful; see the notes after them.", "structure": {"cell": {"a": 5.211, "b": 7.032, "c": 4.684}, "sites": [["Mn", "4c", 0.0439, 0.25, 0.1677], ["Mn", "8d", 0.1744, 0.0701, 0.6677], ["C", "4c", 0.3748, 0.25, 0.9337]], "relaxed_in": "r²SCAN", "starting_structure": "a calculated one from the Materials Project"}, "values": {"highest_mode_slope_cm-1_per_GPa": 5.0, "highest_mode_gruneisen_parameter": 0.97, "least_gruneisen_parameter_of_modes_from_50_cm-1": 0.19, "modes": [{"frequency_cm-1": 98, "symmetry": "B1g", "allowed_in": "Raman", "gruneisen_parameter": 3.0, "slope_cm-1_per_GPa": 2.7, "kinetic_energy_and_motion": "Mn 96%"}, {"frequency_cm-1": 98, "symmetry": "Au", "allowed_in": "neither Raman nor infrared", "gruneisen_parameter": 1.0, "slope_cm-1_per_GPa": 0.9, "kinetic_energy_and_motion": "Mn 91%"}, {"frequency_cm-1": 125, "symmetry": "B1g", "allowed_in": "Raman", "gruneisen_parameter": 1.6, "slope_cm-1_per_GPa": 1.7, "kinetic_energy_and_motion": "Mn 92%"}, {"frequency_cm-1": 140, "symmetry": "Ag", "allowed_in": "Raman", "gruneisen_parameter": 1.2, "slope_cm-1_per_GPa": 1.4, "kinetic_energy_and_motion": "Mn 98%"}, {"frequency_cm-1": 150, "symmetry": "B2u", "allowed_in": "infrared", "gruneisen_parameter": 1.2, "slope_cm-1_per_GPa": 1.6, "kinetic_energy_and_motion": "Mn 100%"}, {"frequency_cm-1": 153, "symmetry": "B2g", "allowed_in": "Raman", "gruneisen_parameter": 1.0, "slope_cm-1_per_GPa": 1.3, "kinetic_energy_and_motion": "Mn 91%"}, {"frequency_cm-1": 154, "symmetry": "Ag", "allowed_in": "Raman", "gruneisen_parameter": 1.6, "slope_cm-1_per_GPa": 2.2, "kinetic_energy_and_motion": "Mn 98%"}, {"frequency_cm-1": 165, "symmetry": "Au", "allowed_in": "neither Raman nor infrared", "gruneisen_parameter": 1.4, "slope_cm-1_per_GPa": 2.0, "kinetic_energy_and_motion": "Mn 99%"}, {"frequency_cm-1": 166, "symmetry": "B3g", "allowed_in": "Raman", "gruneisen_parameter": 1.9, "slope_cm-1_per_GPa": 2.9, "kinetic_energy_and_motion": "Mn 95%"}, {"frequency_cm-1": 175, "symmetry": "B3u", "allowed_in": "infrared", "gruneisen_parameter": 1.07, "slope_cm-1_per_GPa": 1.7, "kinetic_energy_and_motion": "Mn 99%"}, {"frequency_cm-1": 187, "symmetry": "B3g", "allowed_in": "Raman", "gruneisen_parameter": 1.21, "slope_cm-1_per_GPa": 2.0, "kinetic_energy_and_motion": "Mn 100%"}, {"frequency_cm-1": 197, "symmetry": "Au", "allowed_in": "neither Raman nor infrared", "gruneisen_parameter": 1.52, "slope_cm-1_per_GPa": 2.7, "kinetic_energy_and_motion": "Mn 99%"}, {"frequency_cm-1": 208, "symmetry": "B1g", "allowed_in": "Raman", "gruneisen_parameter": 1.5, "slope_cm-1_per_GPa": 2.8, "kinetic_energy_and_motion": "Mn 96%"}, {"frequency_cm-1": 214, "symmetry": "B1u", "allowed_in": "infrared", "gruneisen_parameter": 0.57, "slope_cm-1_per_GPa": 1.1, "kinetic_energy_and_motion": "Mn 85%, C 15%"}, {"frequency_cm-1": 219, "symmetry": "Au", "allowed_in": "neither Raman nor infrared", "gruneisen_parameter": 0.34, "slope_cm-1_per_GPa": 0.7, "kinetic_energy_and_motion": "Mn 88%"}, {"frequency_cm-1": 228, "symmetry": "B2g", "allowed_in": "Raman", "gruneisen_parameter": 0.19, "slope_cm-1_per_GPa": 0.4, "kinetic_energy_and_motion": "Mn 90%"}, {"frequency_cm-1": 228, "symmetry": "Ag", "allowed_in": "Raman", "gruneisen_parameter": 0.92, "slope_cm-1_per_GPa": 1.9, "kinetic_energy_and_motion": "Mn 94%"}, {"frequency_cm-1": 229, "symmetry": "B1u", "allowed_in": "infrared", "gruneisen_parameter": 0.94, "slope_cm-1_per_GPa": 1.9, "kinetic_energy_and_motion": "Mn 100%"}, {"frequency_cm-1": 229, "symmetry": "B3g", "allowed_in": "Raman", "gruneisen_parameter": 1.43, "slope_cm-1_per_GPa": 2.9, "kinetic_energy_and_motion": "Mn 92%"}, {"frequency_cm-1": 232, "symmetry": "B2u", "allowed_in": "infrared", "gruneisen_parameter": 1.29, "slope_cm-1_per_GPa": 2.7, "kinetic_energy_and_motion": "Mn 94%"}, {"frequency_cm-1": 234, "symmetry": "B3u", "allowed_in": "infrared", "gruneisen_parameter": 1.31, "slope_cm-1_per_GPa": 2.7, "kinetic_energy_and_motion": "Mn 99%"}, {"frequency_cm-1": 241, "symmetry": "B2g", "allowed_in": "Raman", "gruneisen_parameter": 1.02, "slope_cm-1_per_GPa": 2.2, "kinetic_energy_and_motion": "Mn 98%"}, {"frequency_cm-1": 251, "symmetry": "Ag", "allowed_in": "Raman", "gruneisen_parameter": 0.95, "slope_cm-1_per_GPa": 2.1, "kinetic_energy_and_motion": "Mn 98%"}, {"frequency_cm-1": 256, "symmetry": "B1g", "allowed_in": "Raman", "gruneisen_parameter": 1.5, "slope_cm-1_per_GPa": 3.4, "kinetic_energy_and_motion": "Mn 99%"}, {"frequency_cm-1": 257, "symmetry": "B1u", "allowed_in": "infrared", "gruneisen_parameter": 1.2, "slope_cm-1_per_GPa": 2.8, "kinetic_energy_and_motion": "Mn 99%"}, {"frequency_cm-1": 263, "symmetry": "B2g", "allowed_in": "Raman", "gruneisen_parameter": 0.9, "slope_cm-1_per_GPa": 2.1, "kinetic_energy_and_motion": "Mn 98%"}, {"frequency_cm-1": 265, "symmetry": "B3u", "allowed_in": "infrared", "gruneisen_parameter": 1.38, "slope_cm-1_per_GPa": 3.3, "kinetic_energy_and_motion": "Mn 96%"}, {"frequency_cm-1": 268, "symmetry": "B3g", "allowed_in": "Raman", "gruneisen_parameter": 1.53, "slope_cm-1_per_GPa": 3.7, "kinetic_energy_and_motion": "Mn 82%, C 18%"}, {"frequency_cm-1": 269, "symmetry": "B3u", "allowed_in": "infrared", "gruneisen_parameter": 1.46, "slope_cm-1_per_GPa": 3.5, "kinetic_energy_and_motion": "Mn 97%"}, {"frequency_cm-1": 273, "symmetry": "B2u", "allowed_in": "infrared", "gruneisen_parameter": 1.74, "slope_cm-1_per_GPa": 4.3, "kinetic_energy_and_motion": "Mn 100%"}, {"frequency_cm-1": 294, "symmetry": "Ag", "allowed_in": "Raman", "gruneisen_parameter": 0.63, "slope_cm-1_per_GPa": 1.6, "kinetic_energy_and_motion": "Mn 95%"}, {"frequency_cm-1": 309, "symmetry": "B1u", "allowed_in": "infrared", "gruneisen_parameter": 0.73, "slope_cm-1_per_GPa": 2.0, "kinetic_energy_and_motion": "Mn 98%"}, {"frequency_cm-1": 334, "symmetry": "B2g", "allowed_in": "Raman", "gruneisen_parameter": 1.27, "slope_cm-1_per_GPa": 3.8, "kinetic_energy_and_motion": "Mn 99%"}, {"frequency_cm-1": 338, "symmetry": "B2u", "allowed_in": "infrared", "gruneisen_parameter": 1.91, "slope_cm-1_per_GPa": 5.8, "kinetic_energy_and_motion": "C 86%; stretches Mn–C"}, {"frequency_cm-1": 376, "symmetry": "B1g", "allowed_in": "Raman", "gruneisen_parameter": 1.68, "slope_cm-1_per_GPa": 5.6, "kinetic_energy_and_motion": "C 83%, Mn 17%; stretches Mn–C"}, {"frequency_cm-1": 403, "symmetry": "Au", "allowed_in": "neither Raman nor infrared", "gruneisen_parameter": 1.58, "slope_cm-1_per_GPa": 5.7, "kinetic_energy_and_motion": "C 77%, Mn 23%; stretches Mn–C"}, {"frequency_cm-1": 417, "symmetry": "B3g", "allowed_in": "Raman", "gruneisen_parameter": 1.36, "slope_cm-1_per_GPa": 5.1, "kinetic_energy_and_motion": "C 69%, Mn 31%; stretches Mn–C"}, {"frequency_cm-1": 431, "symmetry": "B3u", "allowed_in": "infrared", "gruneisen_parameter": 1.79, "slope_cm-1_per_GPa": 6.9, "kinetic_energy_and_motion": "C 95%; stretches Mn–C"}, {"frequency_cm-1": 462, "symmetry": "B2g", "allowed_in": "Raman", "gruneisen_parameter": 0.4, "slope_cm-1_per_GPa": 1.6, "kinetic_energy_and_motion": "C 81%, Mn 19%; stretches Mn–C"}, {"frequency_cm-1": 472, "symmetry": "Ag", "allowed_in": "Raman", "gruneisen_parameter": 0.82, "slope_cm-1_per_GPa": 3.5, "kinetic_energy_and_motion": "C 94%; stretches Mn–C"}, {"frequency_cm-1": 473, "symmetry": "B1u", "allowed_in": "infrared", "gruneisen_parameter": 0.81, "slope_cm-1_per_GPa": 3.4, "kinetic_energy_and_motion": "C 78%, Mn 22%; stretches Mn–C"}, {"frequency_cm-1": 563, "symmetry": "B1u", "allowed_in": "infrared", "gruneisen_parameter": 1.26, "slope_cm-1_per_GPa": 6.3, "kinetic_energy_and_motion": "C 98%; stretches Mn–C"}, {"frequency_cm-1": 572, "symmetry": "B2g", "allowed_in": "Raman", "gruneisen_parameter": 1.09, "slope_cm-1_per_GPa": 5.6, "kinetic_energy_and_motion": "C 96%; stretches Mn–C"}, {"frequency_cm-1": 576, "symmetry": "B3u", "allowed_in": "infrared", "gruneisen_parameter": 1.16, "slope_cm-1_per_GPa": 6.0, "kinetic_energy_and_motion": "C 89%; stretches Mn–C"}, {"frequency_cm-1": 579, "symmetry": "Ag", "allowed_in": "Raman", "gruneisen_parameter": 0.97, "slope_cm-1_per_GPa": 5.0, "kinetic_energy_and_motion": "C 90%; stretches Mn–C"}], "bulk_modulus_GPa": 112, "percent_change_of_axes_for_1_percent_of_volume": {"a": 0.29, "b": 0.41, "c": 0.3}}, "ground_state": {"method": "r²SCAN", "program": "dft", "energy_above_hull_meV_per_atom": 98, "magnetic_order": "ferrimagnetic", "kind_of_order_is_decided_in_this_method": false}, "notes_on_the_results": {"notes": ["If it's really a metal, free electrons largely hide the infrared lines.", "A separate calculation of its harmonic spectrum, by frozen waves, found no imaginary mode at its own wavevectors.", "The remaining notes are on the crystal's structure and ground state.", "Another structure of this formula, one built by analogy with a form of Fe₃C, in space group P6_322, lies 29 meV per atom below the crystal.", "The magnetic order is undecided, since the lowest states are too close to rank with confidence."]}, "run_times": {"this_property": ["r²SCAN relaxation in a fixed cell, 6 runs (16 atoms, 490 k-points, spin-polarised): from 31 s (2 steps) to 46 s (3 steps) on 16 vCPUs (AMD EPYC), summing to 3.9 min.", "r²SCAN finite-difference Γ-point phonons with their ground state, 3 runs (16 atoms, 490 k-points, spin-polarised): 22 to 24 min each on 16 vCPUs (AMD EPYC), summing to 68 min.", "Together these used 19 vCPU-hours."]}}